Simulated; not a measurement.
{"formula": "ZnTiSb(PO4)3", "space_group": "R3c", "property": "band gap", "method": {"name": "HSE06, without phonons or spin–orbit coupling, but for the values that name the coupling", "program": "dft", "known_error": "In our tests on 25 oxides of early transition metals to which it gave 2 to 4 eV, HSE06 missed the measured gap, mostly an edge of absorption, by 0.4 eV on average, and was usually too wide."}, "notes": ["HSE06's band edges were sought on its k-mesh, at points where the ground state's bands lie at or near their edges, and where its own levels pointed to a narrower gap. So a place that symmetry doesn't fix is usually taken from those bands, and is only rough.", "The change that spin–orbit coupling makes to the gap is from HSE06 made self-consistent with it.", "Coordinates of k are in the reciprocal axes of the conventional cell."], "structure": {"cell": {"a": 8.827, "c": 19.518}, "sites": [["Zn", "6a", 0, 0, -0.0005], ["Ti", "6a", 0, 0, 0.1549], ["Sb", "6a", 0, 0, 0.3403], ["P", "18b", 0.0027, 0.3198, 0.2557], ["O", "18b", -0.002, 0.1669, 0.9191], ["O", "18b", 0.0035, 0.2549, 0.3266], ["O", "18b", 0.005, 0.1934, 0.1998], ["O", "18b", 0.1665, 0.0015, 0.5773]], "relaxed_in": "r²SCAN", "starting_structure": "a calculated one from the Materials Project"}, "values": {"band_gap_eV": 2.36, "gap_type": "indirect, but nearly direct", "valence_top_at": "Γ", "conduction_bottom_at": "near k = (0.2, 0.4, 1)", "least_direct_gap_eV": 2.38, "least_direct_gap_at": "Γ", "band_gap_with_spin_orbit_eV": 2.36, "least_direct_gap_with_spin_orbit_eV": 2.38}, "ground_state": {"method": "r²SCAN", "program": "dft", "energy_above_hull_meV_per_atom": 93, "band_gap_eV": 1.52, "band_gap_with_spin_orbit_eV": 1.51, "magnetic_order": "none"}, "run_times": {"this_property": ["HSE06 single point with band energies, 2 runs (36 atoms): 34 s (2×2×2 k-mesh, bands at 1 k-point) and 87 s (3×3×3 k-mesh, bands at 5 k-points) on 16 vCPUs (Intel Xeon).", "HSE06+SOC single point with band energies (36 atoms, 2×2×2 k-mesh, bands at 1 k-point): 3.6 min on 32 vCPUs (Intel Xeon).", "Together these used 2.5 vCPU-hours."]}}